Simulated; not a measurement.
{"step": "Mo((CH3)3CNH)((CH3)3CN)(NH)* → Mo((CH3)3CNH2)((CH3)3CN)N*", "face": "β-Mo₂N(001)", "about": "Part of a network of reactions for the thermal atomic layer deposition of Mo2N on itself. The slab was cut from the crystal at rev-vdW-DF2's lattice (a = 4.244, c = 7.987 Å), and is 10.3 Å thick, with its lowest 67% of atoms held and Mo and N outermost. In rev-vdW-DF2 it had the lowest surface energy of 12 endings with the film's own formula, of 8 low-index faces that aren't polar, each in its smallest cell. In rev-vdW-DF2's tests of this slab with Cl, CO and an adatom, a finer k-mesh than the energies' moved an energy of adsorption by up to 0.03 eV (1.3%), a wider cell (where the site was the same) by 0.01 eV (0.4%), and more held layers by 0.01 eV (0.6%), where the percentages are of those energies' mean size. In rev-vdW-DF2 3.5% of the bulk crystal's phonon modes are imaginary, down to 125i cm⁻¹, so it may distort, though this slab didn't. By that functional's static energies this ending would take up more N wherever the film is stable, so a lone fragment here binds to a face that would probably be partly covered. Vibrations are taken on a rigid slab, so by the reduced mass the stretch of a bond to one of its N, other than H's, can be a quarter or more too low. The film is taken to be this form of the crystal, though it may grow in another, or be amorphous.", "method": "Plane-wave PAW DFT in our DFT code. rev-vdW-DF2 made the structures and vibrations, from starts that learned potentials proposed, and r²SCAN+rVV10, optB88-vdW and RPBE are single points on those structures. optB88-vdW is close kin to rev-vdW-DF2, so their agreement shows little, and RPBE has no dispersion, so it binds large fragments too weakly. A star marks what is adsorbed. Each fragment is alone in its cell on a clean face, where a film that grows is crowded and rough. Energies are electronic, with no zero-point energy unless they say so. The slab is Mo108N54, with its lowest 108 atoms held, in a cell of 1.62 nm² by 30 Å, with a dipole correction. Its k-mesh is 2×2 shifted for structures and 2×2 shifted for energies, which are extrapolated from a Gaussian smearing of 0.2 eV. Each energy had a search for lower electronic states. rev-vdW-DF2's also tested for a magnet, and the other methods have spin only where it found one. Wavenumbers are with the slab held still, so by the reduced mass the stretch of a bond to one of its atoms is too low, by up to about half where that atom is much the lighter. Reactants and products are each at their lowest found, and apart, from runs that aren't among those timed here. Atoms count as bonded within 1.22 times the sum of their covalent radii plus 0.1 Å, and hollows of different stacking aren't told apart.", "search": "The learned potential PET-MAD began 18 scans and 40 guesses with the bonds half made, and refined the lowest, which it also tried at 24 other places. Another learned potential climbed from 32 copies of the lowest tops. DFT tried 4 of the lowest paths, and a lower one may exist. Moves between sites and conformers are taken to be faster than the step. One calculator jumped between all these structures, which is the likely cause of any warning on its trajectory's energy.", "known_errors": ["Against 15 barriers of small molecules on Ru, Rh, Ir and NiAl, derived from measurements (three are those of functionals that match molecular beams, one of them RPBE), the mean absolute error was 0.41 eV (46% of the mean size) in rev-vdW-DF2, 0.50 (55%) in r²SCAN+rVV10, 0.35 (39%) in optB88-vdW and 0.16 (18%) in RPBE. On average rev-vdW-DF2 put the 7 from the gas 0.56 eV (77%) too low, the 5 splittings on the surface 0.29 eV (31%) too low and the 3 recombinations 0.28 eV (22%) too high. In rev-vdW-DF2, 29 differences between them of over 0.2 eV (0.87 on average) were 58% off, and 86% had the right sign. So rev-vdW-DF2 missed our pass mark (0.2 eV and 25%, with differences under 50% off and 85% right in sign). RPBE met it. Trends between faces are barely tested. No measured case had a halogen, a precursor or a large ligand, or was on Mo or a silicide.", "In all 26 whole reactions that were checked against tabulated enthalpies (of metal halides, carbonyls and RuO₄), all four methods put the way from the gaseous precursor to the film too far uphill, by a mean 1.6 to 1.9 eV a molecule (47% to 57% of the mean size). Their spread doesn't show this error, and how it's shared among the steps is unknown.", "A random 162 steps were searched again on PET-MAD alone, about three times as hard and from another seed. In rev-vdW-DF2 its top was over 0.1 eV lower (about 14% of a typical barrier) in 24, and that much higher in 11. Only 10 of the lower ones were converged saddles that lead to the products, and those were at most 0.5 eV lower.", "As a test of the program alone, VASP made r²SCAN+rVV10 single points on the same structures for 1099 steps of smaller fragments without spin. Its barriers differed from our DFT code's by a mean 0.004 eV (0.6% of their mean size), and by at most 0.03."], "outcome": "The top is a saddle that was converged on DFT's forces, with a negative curvature along its mode. DFT relaxations from its two sides gave the structures before and after it. Those could stop at 0.05 eV/Å, so either may be a shelf and no true minimum.", "top_above_the_reactants_eV": {"rev-vdW-DF2": 2.02, "r²SCAN+rVV10": 2.08, "optB88-vdW": 2.07, "RPBE": 2.09, "range": "0.07 eV, 3% of their mean size (0.06 eV without RPBE)"}, "reaction_energy_eV": {"rev-vdW-DF2": 0.68, "r²SCAN+rVV10": 0.78, "optB88-vdW": 0.69, "RPBE": 0.36, "range": "0.42 eV, 67% of their mean size (0.10 eV without RPBE)", "signs": "agree"}, "rates": {"about": "By transition-state theory, at kT/h over the highest in free energy of the top and the two sides, with no tunnelling, diffusion or count of equivalent paths. Where two fragments meet, a constant is per site, and is to be multiplied by both coverages. The adsorbate's atoms vibrate harmonically on a rigid slab, with imaginary modes and those under 50 cm⁻¹ raised to that, which understates the entropy of what is loosely bound.", "°C": [200, 300, 400], "forward": {"rev-vdW-DF2_zero_point_change_to_the_top_eV": -0.12, "rev-vdW-DF2_prefactor_over_the_top_at_300_°C_per_s": "6.9e+12", "log10_rate_constant_per_s": {"rev-vdW-DF2": [-7.5, -3.9, -1.4], "r²SCAN+rVV10": [-8.1, -4.4, -1.8], "optB88-vdW": [-8.0, -4.3, -1.7], "RPBE": [-8.2, -4.5, -1.9], "range": [0.7, 0.6, 0.5], "range_without_RPBE": [0.6, 0.5, 0.4]}}, "backward": {"rev-vdW-DF2_zero_point_change_to_the_top_eV": -0.19, "rev-vdW-DF2_prefactor_over_the_top_at_300_°C_per_s": "1.4e+12", "log10_rate_constant_per_s": {"rev-vdW-DF2": [-0.1, 2.0, 3.6], "r²SCAN+rVV10": [0.3, 2.4, 3.9], "optB88-vdW": [-0.6, 1.7, 3.3], "RPBE": [-4.4, -1.4, 0.6], "range": [4.7, 3.8, 3.3], "range_without_RPBE": [0.9, 0.7, 0.6]}}}, "in_rev-vdW-DF2": {"apart": {"Mo((CH3)3CNH)((CH3)3CN)(NH)*": "Mo to 4 Mo; N to 1 Mo (×3)", "Mo((CH3)3CNH2)((CH3)3CN)N*": "Mo to 3 Mo; N to 1 Mo; N to 2 Mo"}, "along_the_path": {"before": {"eV_against_the_top_on_the_structures_mesh": -2.03, "parting_N31–H32_Å": 1.03, "forming_N15–H32_Å": 4.0, "bonded": "Mo to 4 Mo; N to 1 Mo (×3)"}, "top": {"eV_against_the_top_on_the_structures_mesh": 0.0, "parting_N31–H32_Å": 1.37, "forming_N15–H32_Å": 1.34, "bonded": "Mo to 4 Mo; N to 1 Mo (×3)"}, "after": {"eV_against_the_top_on_the_structures_mesh": -0.41, "parting_N31–H32_Å": 2.07, "forming_N15–H32_Å": 1.05, "bonded": "Mo to 4 Mo; N to 1 Mo (×3)"}}, "at_the_top": {"bonds_to_the_slab_Å": {"Mo1–Mo(s)": [2.62, 2.78, 2.83, 3.08], "N15–Mo(s)": [2.2], "N30–Mo(s)": [2.04], "N31–Mo(s)": [1.99]}, "own_bonds_Å": {"C2–C6": 1.54, "C6–C7": 1.53, "C6–C11": 1.53, "Mo1–N15": 2.49, "C6–N15": 1.5, "C17–C21": 1.54, "C21–C22": 1.53, "C21–C26": 1.54, "Mo1–N30": 1.89, "C21–N30": 1.47, "Mo1–N31": 1.88, "Mo1–H32": 1.95, "N15–H32": 1.34}, "bader_charge_e": -1.01, "bader_charges_e": {"Mo1": 1.01, "C2": 0.01, "C6": 0.33, "C7": 0.01, "C11": 0.0, "N15": -1.12, "C17": 0.01, "C21": 0.38, "C22": 0.01, "C26": 0.0, "N30": -1.13, "N31": -1.12}, "work_function_eV": {"clean": 4.16, "with_it": 3.46}, "d_band_centre_of_the_bonded_atoms_when_clean_eV": -0.31, "largest_move_of_a_slab_atom_Å": 0.25, "wavenumbers_cm-1": "1478i 56 64 67 71 75 83 113 132 168 184 193 204 215 224 240 247 280 283 289 322 333 339 356 373 388 392 435 458 479 503 514 543 633 676 749 772 775 864 875 894 898 910 920 928 980 983 997 1010 1012 1070 1149 1153 1171 1185 1195 1212 1287 1293 1324 1332 1336 1350 1365 1405 1407 1417 1422 1425 1427 1428 1435 1442 1451 1452 1456 1677 2769 2770 2872 2878 2924 2932 2960 2965 2966 2974 2991 2998 2999 3003 3009 3013 3021 3021 3129", "structure_Å": "Mo1 0.00 0.00 1.73; C2 -0.59 -2.76 4.40; H3 -1.41 -2.02 4.35; H4 0.34 -2.23 4.67; H5 -0.82 -3.47 5.21; C6 -0.42 -3.49 3.06; C7 0.69 -4.53 3.16; H8 0.83 -5.04 2.19; H9 1.65 -4.06 3.45; H10 0.45 -5.29 3.92; C11 -1.74 -4.15 2.68; H12 -1.57 -4.82 1.80; H13 -2.53 -3.42 2.46; H14 -2.10 -4.82 3.48; N15 -0.05 -2.47 2.01; H16 0.91 -2.18 2.25; C17 -1.61 3.46 2.71; H18 -2.40 2.72 2.50; H19 -1.49 4.15 1.85; H20 -1.92 4.08 3.56; C21 -0.26 2.77 2.98; C22 0.85 3.82 3.13; H23 0.62 4.51 3.96; H24 0.94 4.41 2.20; H25 1.82 3.34 3.33; C26 -0.38 1.94 4.27; H27 -1.19 1.20 4.19; H28 0.57 1.42 4.48; H29 -0.59 2.59 5.14; N30 0.09 1.88 1.87; N31 -1.82 -0.47 1.87; H32 -1.06 -1.59 2.10; Mo(s) -2.07 -0.33 -0.10; Mo(s) 2.02 -0.28 -0.24; Mo(s) -0.01 -2.42 -0.19; Mo(s) -0.03 1.81 -0.17"}}, "run_times": ["a search for a fragment's poses with the learned potential PET-MAD (194 atoms): 1,898 s on 16 vCPUs (AMD EPYC).", "a search for a step's saddles with the learned potential PET-MAD (194 atoms): 5,032 s on 16 vCPUs (Intel Xeon).", "rev-vdW-DF2 search for a saddle and its ends in our DFT code, with the learned potential PET-MAD choosing the steps, 2 runs (194 atoms): 3,061 to 6,512 s each on 16 vCPUs (AMD EPYC, Intel Xeon).", "rev-vdW-DF2 relaxation of a slab in our DFT code (162 atoms): 446 s on 16 vCPUs (Intel Xeon).", "rev-vdW-DF2 single point on a slab in our DFT code, with a search for lower electronic states, 3 runs (162 to 194 atoms): 199 to 947 s each on 16 vCPUs (AMD EPYC, Intel Xeon).", "r²SCAN+rVV10 single point on a slab in our DFT code, with a search for lower electronic states, 2 runs (162 to 194 atoms): 282 to 519 s each on 16 vCPUs (AMD EPYC, Intel Xeon).", "optB88-vdW single point on a slab in our DFT code, with a search for lower electronic states, 2 runs (162 to 194 atoms): 92 to 121 s each on 16 vCPUs (AMD EPYC).", "RPBE single point on a slab in our DFT code, with a search for lower electronic states, 2 runs (162 to 194 atoms): 101 to 125 s each on 16 vCPUs (AMD EPYC, Intel Xeon).", "searches for saddles and their ends with a learned potential, and not DFT (194 atoms): 29 s on one shared H100.", "rev-vdW-DF2 force constants of an adsorbate by finite differences in our DFT code, 6 runs (194 atoms): 2,468 to 4,517 s each on 16 vCPUs (AMD EPYC, Intel Xeon)."]}